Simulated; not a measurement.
{"formula": "TlGeCl3", "space_group": "P2_1/m", "property": "band gap", "method": {"name": "HSE06, without phonons or spin–orbit coupling, but for the values that name the coupling", "program": "dft", "known_error": "In our tests on 150 semiconductors to which it gave 1 to 4 eV, HSE06 missed the measured gap by 0.3 eV on average, and was up to about 1 eV too narrow in ionic ones."}, "notes": ["HSE06's band edges were sought on its k-mesh, at points where the ground state's bands lie at or near their edges, and where its own levels pointed to a narrower gap. So a place that symmetry doesn't fix is usually taken from those bands, and is only rough.", "The change that spin–orbit coupling makes to the gap is from HSE06 made self-consistent with it.", "If this is a halide perovskite, its gap with the coupling is far too narrow: in our tests by 0.5 eV with germanium, and in static cubic cells by 1.1 to 2.1 with tin and 1.5 with lead.", "Coordinates of k are in the reciprocal axes of the conventional cell."], "structure": {"cell": {"a": 5.695, "b": 6.808, "c": 7.409, "beta": 103.89}, "sites": [["Tl", "2e", 0.1801, 0.25, 0.2843], ["Ge", "2e", 0.415, 0.25, 0.8833], ["Cl", "2e", 0.8155, 0.25, 0.8589], ["Cl", "4f", 0.2983, -0.0003, 0.6696]], "relaxed_in": "r²SCAN+rVV10", "starting_structure": "a calculated one from the Alexandria database"}, "values": {"band_gap_eV": 3.98, "gap_type": "indirect, but nearly direct", "valence_top_at": "near k = (0.49, 0.28, 0.07)", "conduction_bottom_at": "zone-boundary point k = (0.5, 0, 0)", "least_direct_gap_eV": 4.0, "least_direct_gap_at": "zone-boundary point k = (0.5, 0, 0)", "band_gap_with_spin_orbit_eV": 3.87, "least_direct_gap_with_spin_orbit_eV": 3.9}, "ground_state": {"method": "r²SCAN+rVV10", "program": "dft", "energy_above_hull_meV_per_atom": 0, "band_gap_eV": 3.48, "band_gap_with_spin_orbit_eV": 3.37, "magnetic_order": "none"}, "notes_on_the_results": {"notes": ["At their nearest, the two edges' k-points lie 0.27 Å⁻¹ apart."]}, "run_times": {"this_property": ["HSE06 single point with band energies, 2 runs (10 atoms): 9 s (24 k-points, bands at 6 k-points) and 9 s (18 k-points, bands at 4 k-points) on 16 vCPUs (AMD EPYC).", "HSE06+SOC single point with band energies (10 atoms, 18 k-points, bands at 4 k-points): 57 s on 16 vCPUs (AMD EPYC).", "Together these used 20 vCPU-minutes."]}}